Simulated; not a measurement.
{"formula": "YTaPt2Sn2", "space_group": "Pmn2_1", "property": "Bader charges", "method": {"name": "r²SCAN, with Bader's analysis of the density", "program": "our DFT code", "known_error": "In our tests on over 100 crystals, our DFT code's and VASP's mean charges of an element differed by 0.01 e in the median, and by about 0.3 e at most, in perchlorates, where our DFT code's match a calculation with all the electrons."}, "notes": ["Sites are numbered by element in the order of the structure's list, and are given only where an element's atoms differ by 0.05 e or more.", "A Bader charge is not an oxidation state: in a salt it's usually smaller, and in an alloy it also counts how the atoms share the space.", "Our own script averages the atoms' charges, and gives any maximum of the density on a bond between two like atoms of a non-metal or metalloid to those atoms.", "The values leave out spin–orbit coupling.", "The remaining notes are on the crystal's structure and ground state.", "In an intermetallic compound, boride, carbide or silicide of a transition metal, the gap in r²SCAN can be too wide as well as too narrow.", "With spin–orbit coupling a gap in r²SCAN is usually too narrow, so it needn't be nearer the real one than the gap without."], "structure": {"cell": {"a": 4.513, "b": 9.075, "c": 6.421}, "sites": [["Y", "2a", 0, 0.1226, 0], ["Ta", "2a", 0, 0.6216, 0.0079], ["Pt", "2a", 0, 0.391, 0.2704], ["Pt", "2a", 0, 0.8526, 0.2345], ["Sn", "2a", 0, 0.1294, 0.4931], ["Sn", "2a", 0, 0.6254, 0.5202]], "relaxed_in": "r²SCAN", "starting_structure": "a calculated one from the Open Quantum Materials Database"}, "values": {"mean_charges_e": {"Y": 1.73, "Ta": 1.56, "Pt": -1.82, "Sn": 0.17}, "charges_of_unlike_sites_e": {"Sn1": 0.05, "Sn2": 0.3}, "mean_basin_volumes_Å3": {"Y": 15.2, "Ta": 16.0, "Pt": 26.7, "Sn": 23.4}}, "ground_state": {"method": "r²SCAN", "program": "our DFT code", "energy_above_hull_meV_per_atom": 0, "magnetic_order": "none"}, "run_times": {"this_property": ["Our DFT code, r²SCAN single point with Bader charges (12 atoms, 140 k-points): 53 s on 4 vCPUs (AMD EPYC)."]}}